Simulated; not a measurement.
{"property": "capture of carriers at a defect's level", "host": "monoclinic HfO₂", "formula": "HfO2", "space_group": "P2_1/c", "defect": "an interstitial C", "symbol": "C_i", "level": "(+4/+3)", "method": "Every value is calculated by DFT, and not measured, in our plane-wave PAW DFT code. Each is under its method's name: the screened hybrid HSE06; DD-r²SCAN, which is r²SCAN with a share of 1/ε∞ = 0.22 of unscreened exact exchange; the middle-range hybrid HISS; or plain r²SCAN, whose gap is too narrow. The cell has 144 sites, on r²SCAN's lattice, with one mean-value k-point and smooth cutoffs centred on 510 eV (HSE06 and HISS) and 540 eV (DD-r²SCAN and r²SCAN). Each charge's start came from a search of many sites, shapes and spins in r²SCAN and HSE06. HSE06 relaxed those starts. To find two states that a downhill path joins, one charge's structure is then given the other charge and relaxed. Each method relaxed both states at those spins, and followed each along the line through the minima, with closed shells kept unpolarised. Lower electronic states were searched for at both minima's structures, and not at the other points. The points take a looser SCF tolerance than the default, which moved a test's energy by under 0.2 meV. Where the carrier leaves its orbital on the defect, the difference of the two curves is extended as a straight line. Levels have Kumagai and Oba's correction (Phys. Rev. B 89, 195205), and count from that method's own band edges. The ions beyond the cell are added, as a second vibration that a point charge displaces, to the relaxation energies, Huang–Rhys factors, light, barriers and cross-sections. Cross-sections follow Alkauskas, Yan and Van de Walle (Phys. Rev. B 90, 075202), on each method's anharmonic curves. All take HSE06's electron–phonon coupling with the bands within 26 meV of the edge, uncorrected for the cell's charge, and a point charge's Sommerfeld factor at HSE06's harmonic mean mass. That analysis is by our own code. There is no spin–orbit coupling, dispersion term, vibrational entropy or narrowing of the gap by vibrations.", "lab_check": {"result": "This kind missed most of the marks that were set before it was compared with measurements. Only its levels passed. The figures are HSE06's, mostly for Si, Ge and GaN, and no gate oxide or silicon nitride was checked.", "levels": "Passed in HSE06 and DD-r²SCAN, and missed in the other two. 55 of 57 were found, and missed by 0.13 eV on average (10% of the gap), and by up to 0.67. DD-r²SCAN's missed by 0.13, HISS's by 0.18 and r²SCAN's by 0.28. Differences within a host missed by 0.14 eV, which is 90% of their mean size, though those over 0.2 eV had the right sign in 93% of pairs. The only three in oxides (Ga₂O₃ and ZnO) were all about 0.4 eV too shallow (34 to 71% of their depth). HSE06's gaps of GaN and AlN are 8% too narrow, and the other hybrids' 5 to 16% too wide. Oxides' gaps may be further off.", "relaxation_energies": "Missed. 20 were too large by 0.17 eV on average (53% of the measured mean), as an offset and not a factor, and the other hybrids' were larger still. In GaN about 0.07 eV of that comes from how the measured ones are defined. Changes within a host were good to 28%, and those over 0.1 eV had the right sign in 96% of pairs. Ten phonon energies were 37% too low, largely as they leave out the ions beyond the cell.", "light": "Missed. All 16 energies were too low, by 0.45 eV on average (17%; DD-r²SCAN's missed by 12% and HISS's by 11%) and by up to 1.3 in ZnO, though changes over 0.2 eV within a host all had the right sign. Ten widths in GaN were within 11% on average, but their order was unreliable.", "cross_sections": "Missed badly. 30 of 44 got a value. The 16 that release under three times their relaxation energy were off by a median factor of 10, and by up to 10⁵. The other 14 were off by a median factor of about 6,000, and by up to 10¹⁰ or more, nearly all too low, as were all 7 at attractive centres.", "barriers": "Missed. The cross-sections' own had a value for only 11, which missed by 0.02 eV on average, or as much as their size. Of the 16 classical barriers on the curves, 8 were under 0.1 eV, and the rest were 0.12 to 2.3 eV. So a high barrier or a small cross-section here doesn't show that the real capture is slow."}, "known_error": "A random sample, of 69 levels of 25 defects, was repeated in HSE06 in a cell about twice as large, at one k-point. In gaps over 2 eV the levels moved by 0.3% of the gap on average, the relaxation energies by 1.5% of their mean and the barriers by 5% of theirs. In narrower gaps those were 1.3%, 7% and 27%, the last mostly in a few cases. Cross-sections typically moved under twofold, but at worst by over 10⁵ (in Ge). By the later, fuller set of those repeats, about one in nine distances between the minima, and one in seven Huang–Rhys factors, moved by 10% or more. Searching 26 crossings in all coordinates changed their barriers by about 20% of their mean, and lowered 5 by over 0.1 eV. In a small cell, VASP's HSE06 repeated 172 sums of the two relaxation energies to 0.3% of their mean in the wider gaps, and to 0.5% in the narrower. In one more it ended in another electronic state, and was 55% higher. A barrier that rests on an extended curve is rough. Searching 47 defects again, with three times the random moves, found a state that was over 0.1 eV lower at 5 of their 154 stable charges (3%), all in oxides.", "definitions": "Q is the mass-weighted distance along the straight line from the higher charge's minimum (x = 0) to the lower's (x = 1). A charge's relaxation energy is its energy at the other's structure above its own minimum. Its phonon energy is from the cell's curvature along Q about that minimum, and its Huang–Rhys factor counts the phonons in its relaxation. A barrier on the curves is the least classical energy at which the two states meet, with the carrier at its band's edge. Tunnelling or a crossing off the line can make a real activation energy far lower, and a repulsive centre's field adds to it. Marcus's is (released − λ)²/4λ, for the mean relaxation energy λ, where the two are within twofold. A capture is inverted if it releases more than the final charge's relaxation energy. Light's energies are vertical ones, between the level and that band's edge. They're given where they lie in the gap and both charges keep the carrier on the defect, and don't show that it glows. A width is at half height, for a Gaussian. It takes one vibration along the line for all those in the cell, and so is narrower than they would give wherever soft and stiff ones both take part. A cross-section is for direct capture by many phonons alone, into one final structure, and is the coefficient over √(3kT/m), with the density-of-states mass. It leaves out capture through excited or hydrogen-like states, other vibrations, Auger capture and light, so a real one can be far larger. The carrier is taken to be in its band, though many oxides trap holes by themselves. A host's atom between the sites, with an empty site beside it, has sometimes just swung aside by about 1 Å, with its bonds whole. A small v is a vacancy.", "notes_with_values_in_HSE06_unless_they_name_another_method": ["In this host HSE06 traps a hole with no defect, about 0.11 eV from its band's edge. So a defect binds one only by as much as its level is deeper than that.", "Some of these results are doubtful; see the notes after them."], "band_gap_eV": {"HSE06": 5.72, "DD-r²SCAN": 6.58, "HISS": 6.58, "r²SCAN": 4.59}, "level_above_valence_band_eV": {"HSE06": 4.51, "DD-r²SCAN": 4.99, "HISS": 5.21, "r²SCAN": 3.7}, "distance_between_the_minima_u½Å": {"HSE06": 3.2, "DD-r²SCAN": 3.25, "HISS": 3.28, "r²SCAN": 3.06}, "longest_move_of_an_atom_Å": {"HSE06": 0.17, "DD-r²SCAN": 0.17, "HISS": 0.17, "r²SCAN": 0.16}, "part_of_each_relaxation_energy_from_ions_beyond_the_cell_eV": 0.28, "states": [{"charge": 4, "net_spin_μB": 0, "structure_in_HSE06": "Of the host's other atoms, these have drawn apart: Hf–O from 2.14 to 2.91 Å, O–Hf from 2.16 to 2.99 Å and Hf–O from 2.14 to 2.82 Å.", "relaxation_energy_eV": {"HSE06": 1.25, "DD-r²SCAN": 1.32, "HISS": 1.36, "r²SCAN": 1.15}, "phonon_energy_meV": {"HSE06": 28, "DD-r²SCAN": 28, "HISS": 29, "r²SCAN": 28}, "Huang_Rhys_factor": {"HSE06": 38.0, "DD-r²SCAN": 40.0, "HISS": 41.0, "r²SCAN": 35.0}}, {"charge": 3, "net_spin_μB": 1, "structure_in_HSE06": "Of the host's other atoms, these have drawn apart: Hf–O from 2.14 to 2.92 Å and O–Hf from 2.16 to 3.02 Å.", "relaxation_is_a_rough_one_from_an_extended_curve_in": "HSE06, DD-r²SCAN and r²SCAN", "relaxation_energy_eV": {"HSE06": 1.04, "DD-r²SCAN": 1.13, "HISS": 1.09, "r²SCAN": 0.83}, "phonon_energy_meV": {"HSE06": 27, "DD-r²SCAN": 28, "HISS": 28, "r²SCAN": 26}, "Huang_Rhys_factor": {"HSE06": 31.0, "DD-r²SCAN": 34.0, "HISS": 32.0, "r²SCAN": 24.0}}], "electron_capture": {"reaction": "C_i(+4) + e⁻ → C_i(+3)", "centre": "attractive", "energy_released_eV": {"HSE06": 1.21, "DD-r²SCAN": 1.59, "HISS": 1.36, "r²SCAN": 0.88}, "barrier_rests_on_an_extended_curve_in": "HSE06, DD-r²SCAN, HISS and r²SCAN", "barrier_on_the_curves_eV": {"HSE06": 0.01, "DD-r²SCAN": 0.05, "HISS": 0.01, "r²SCAN": 0.0}, "Marcus's_barrier_eV": {"HSE06": 0.0, "DD-r²SCAN": 0.03, "HISS": 0.0, "r²SCAN": 0.0}, "emitted_light_eV": {"HISS": 0.28}, "absorbed_light_that_frees_the_carrier_eV": {"HSE06": 2.46, "DD-r²SCAN": 2.9, "HISS": 2.72, "r²SCAN": 2.03}, "doubts_on_the_cross_section": "A value over 2.7e-14 cm² passes what s-wave scattering allows at 300 K, so it only shows that the capture is very fast.", "direct_multiphonon_cross_section_at_300_K_cm²": {"HSE06": 5.3e-13, "DD-r²SCAN": 1.7e-13, "HISS": 5e-13, "r²SCAN": 6.5e-13}, "its_range_among_the_hybrids_in_decades": 0.5, "in_HSE06": {"coupling_eV_per_u½Å": 0.023, "coupling_taken_at": "C_i(+3)", "Sommerfeld_factor_at_300_K": 42.0, "coefficient_at_300_K_cm³_per_s": 5e-06, "cross_section_cm²": {"150 K": 1.1e-12, "450 K": 3.4e-13}, "its_activation_energy_near_300_K_eV": -0.03}}, "hole_capture": {"reaction": "C_i(+3) + h⁺ → C_i(+4)", "centre": "repulsive", "energy_released_eV": {"HSE06": 4.51, "DD-r²SCAN": 4.99, "HISS": 5.21, "r²SCAN": 3.7}, "barrier_on_the_curves_eV": {"DD-r²SCAN": "over 2.5", "HISS": "over 2.5"}, "Marcus's_barrier_eV": {"HSE06": 2.48, "DD-r²SCAN": "over 2.5", "HISS": "over 2.5", "r²SCAN": 1.86}, "emitted_light_eV": {"HSE06": 3.26, "DD-r²SCAN": 3.68, "HISS": 3.85, "r²SCAN": 2.55}, "its_width_at_0_K_eV": {"HSE06": 0.54, "DD-r²SCAN": 0.55, "HISS": 0.56, "r²SCAN": 0.52}, "absorbed_light_that_frees_the_carrier_eV": {"HISS": 6.3}, "doubts_on_the_cross_section": "In HSE06 the capture releases over three times its relaxation energy, where one vibration gives far too little, and other routes usually take over. The coupling along the line is very weak, as it is where symmetry forbids it, so other vibrations, or a band just past the edge, may carry the capture. A point charge overstates the repulsion of so heavy or weakly screened a carrier.", "direct_multiphonon_cross_section_at_300_K_cm²": {"HSE06": "under 1e-24", "DD-r²SCAN": "under 1e-24", "HISS": "under 1e-24", "r²SCAN": "under 1e-24"}, "in_HSE06": {"coupling_eV_per_u½Å": 0.002, "coupling_taken_at": "C_i(+3)", "Sommerfeld_factor_at_300_K": 6.2e-08}}, "agreement_between_methods": {"the_level_lies": {"in the gap's upper half": "HSE06, DD-r²SCAN, HISS and r²SCAN"}, "the_lower_barrier_on_the_curves_is": {"the electron's": "HSE06, DD-r²SCAN, HISS and r²SCAN"}, "the_electron's_capture_is": {"inverted": "HSE06, DD-r²SCAN, HISS and r²SCAN"}, "the_hole's_capture_is": {"inverted": "HSE06, DD-r²SCAN, HISS and r²SCAN"}, "range_of_λ_among_the_hybrids_as_percent_of_its_mean": 7}, "atoms_in_HSE06": {"orbital_that_takes_the_carrier": "By Löwdin's projections at x = 0.5 and one k-point, which can make like atoms differ, it has 27% on Hf6 (mostly d), 25% on Hf1 (mostly d) and 16% on Hf5 (mostly d), and 8% on the half of the atoms that is furthest from the defect.", "bonds_and_near_distances_that_change_most_Å_from_+4_to_+3": ["Hf5–Hf6 3.64 → 3.45", "Hf1–Hf6 3.62 → 3.44", "Hf1–Hf5 3.67 → 3.49", "O7–Hf7 2.242 → 2.103", "Hf5–O5 2.204 → 2.281", "Hf6–O9 1.948 → 2.017", "Hf5–O8 2.076 → 2.138", "O2–Hf1 2.226 → 2.285", "Hf1–O6 2.036 → 2.095"], "columns": "atom | place at x = 0, in Å from the defect's middle | move to x = 1, in Å | moments at x = 0 and 1, in μB | Bader charges likewise", "nearest_atoms": ["C1 | 0.00 0.00 0.00 | 0.07 0.01 -0.03 | 0.00 0.02 | 2.10 2.10", "O1 | 0.19 1.10 -0.81 | 0.06 0.01 -0.04 | 0.00 0.00 | -1.28 -1.28", "O2 | 0.47 0.09 1.30 | 0.05 0.02 -0.03 | 0.00 0.00 | -1.27 -1.28", "O3 | 0.72 -1.02 -0.60 | 0.07 -0.01 -0.03 | 0.00 0.00 | -1.28 -1.28", "O4 | -1.37 -0.34 0.13 | 0.09 0.02 -0.05 | 0.00 0.05 | -1.28 -1.33", "Hf1 | -1.44 1.06 1.89 | -0.07 -0.07 -0.06 | 0.00 0.21 | 2.75 2.61", "Hf2 | 2.26 0.50 -1.31 | 0.03 0.00 -0.01 | 0.00 0.00 | 2.77 2.76", "Hf3 | -0.98 -2.30 -0.93 | 0.02 0.01 -0.01 | 0.00 0.01 | 2.74 2.74", "Hf4 | -0.94 3.13 -0.70 | 0.00 -0.01 -0.01 | 0.00 0.01 | 2.78 2.77", "Hf5 | -3.07 0.51 -1.34 | -0.02 -0.03 0.11 | 0.00 0.18 | 2.78 2.68", "O5 | -1.80 1.98 -2.39 | -0.01 0.00 0.01 | 0.00 0.00 | -1.41 -1.41", "O6 | -0.56 1.50 3.68 | -0.03 -0.03 -0.02 | 0.00 0.01 | -1.36 -1.36", "O7 | -4.03 -1.05 -0.46 | -0.10 -0.08 -0.10 | 0.00 0.04 | -1.37 -1.40", "Hf6 | -3.64 -1.78 1.43 | 0.02 0.09 -0.02 | 0.00 0.28 | 2.76 2.52", "O8 | -3.80 -0.15 -3.17 | 0.00 -0.01 0.02 | 0.00 0.01 | -1.35 -1.35", "O9 | -5.29 -2.76 1.12 | -0.01 0.00 -0.03 | 0.00 0.01 | -1.33 -1.35", "Hf7 | -5.98 -2.10 -0.82 | 0.00 -0.02 0.00 | 0.00 0.01 | 2.79 2.79"]}, "curves_in_HSE06": {"columns": "x | Q in u½Å | the cell's energy in eV above its own minimum, of C_i(+4) | of C_i(+3). Brackets mark a point that the curve leaves out, as one charge's electrons are changing their state there or before it, and a dash one that wasn't obtained.", "points": ["-1.67 | -5.34 | 2.600 | –", "-1.22 | -3.91 | 1.399 | –", "-0.80 | -2.55 | 0.598 | –", "-0.38 | -1.22 | 0.138 | (0.824)", "0.00 | 0.00 | 0.000 | (0.668)", "0.25 | 0.80 | 0.059 | 0.441", "0.50 | 1.60 | 0.239 | 0.209", "0.75 | 2.40 | 0.540 | 0.055", "1.00 | 3.20 | 0.964 | 0.000", "1.40 | 4.49 | 1.914 | 0.154", "1.79 | 5.73 | 3.135 | 0.612", "2.18 | 6.98 | 4.676 | 1.410", "2.59 | 8.28 | 6.588 | 2.609"]}, "host_crystal": {"primitive_cell_Å": ["5.1136 0.0000 -0.0068", "0.0000 5.1816 0.0000", "-0.8647 0.0000 5.2237"], "supercell_matrix": [[-1, 2, -1], [1, 2, 1], [2, -1, -1]], "nearest_image_Å": 12.4, "means_over_directions_in_r²SCAN": {"optical_permittivity": 4.55, "static_permittivity": 17.6, "mean_longitudinal_optical_phonon_meV": 83}, "masses_of_one_band_and_valley_in_HSE06": {"electron": {"density_of_states": 1.6, "harmonic_mean": 1.3}, "hole": {"density_of_states": 3.1, "harmonic_mean": 2.7}}}, "notes_on_the_results": {"notes_with_values_in_HSE06_unless_they_name_another_method": ["This C_i(+3) lies 1.63 eV above the lowest that was found at that charge, and so is metastable. The level between the two charges' lowest states is at 2.88 eV from the valence band's edge.", "C_i(+3) is never the lowest charge (a negative U), by at least 0.58 eV: +4 and +2 are equal at 2.30 eV from the valence band's edge.", "In HISS the carrier changes its orbital on the defect between the minima. The curves keep to one orbital, so barriers beyond that change are less sure."]}, "run_times": ["HSE06 relaxation and search for lower electronic states in our DFT code, 3 runs (145 atoms): 29 to 36 s each on one H200.", "HSE06 relaxation and search for lower electronic states in our DFT code (145 atoms): 29 s on one H100.", "HSE06 in our DFT code: both charges' relaxations, the points of both curves, and the searches for lower electronic states (145 atoms): 199 s on one H200.", "HSE06 relaxation of the perfect supercell, and band edges in the primitive cell, in our DFT code (144 atoms): 19 s on one H200.", "HSE06 electron–phonon couplings with the band edges in our DFT code (145 atoms): 141 s on one H200.", "DD-r²SCAN in our DFT code: both charges' relaxations, the points of both curves, and the searches for lower electronic states (145 atoms): 254 s on one H200.", "DD-r²SCAN relaxation of the perfect supercell, and band edges in the primitive cell, in our DFT code (144 atoms): 17 s on one H200.", "HISS in our DFT code: both charges' relaxations, the points of both curves, and the searches for lower electronic states (145 atoms): 265 s on one H200.", "HISS relaxation of the perfect supercell, and band edges in the primitive cell, in our DFT code (144 atoms): 49 s on one H200.", "r²SCAN in our DFT code: both charges' relaxations, the points of both curves, and the searches for lower electronic states (145 atoms): 732 s on 32 vCPUs (AMD EPYC).", "r²SCAN relaxation of the perfect supercell, and band edges in the primitive cell, in our DFT code (144 atoms): 20 s on 32 vCPUs (AMD EPYC)."]}